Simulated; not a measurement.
{"formula": "Cs3LaF6", "space_group": "C2/m", "property": "Bader charges", "method": {"name": "r²SCAN, with Bader's analysis of the density", "program": "our DFT code", "known_error": "In our tests on over 100 crystals, our DFT code's and VASP's mean charges of an element differed by 0.01 e in the median, and by about 0.3 e at most, in perchlorates, where our DFT code's match a calculation with all the electrons."}, "notes": ["A Bader charge is not an oxidation state: in a salt it's usually smaller, and in an alloy it also counts how the atoms share the space.", "Our own script averages the atoms' charges, and gives any maximum of the density on a bond between two like atoms of a non-metal or metalloid to those atoms.", "The remaining notes are on the crystal's structure and ground state.", "The gap of a halide in r²SCAN is typically 25 to 35% too narrow, by our tests."], "values": {"mean_charges_e": {"Cs": 0.92, "La": 2.31, "F": -0.84}, "mean_basin_volumes_Å3": {"Cs": 38.4, "La": 19.2, "F": 19.6}}, "structure": {"cell": {"a": 12.132, "b": 7.045, "c": 7.226, "beta": 124.01}, "sites": [["Cs", "2a", 0, 0, 0], ["Cs", "4i", 0.2459, 0, 0.7273], ["La", "2d", 0, 0.5, 0.5], ["F", "4i", 0.2875, 0, 0.1714], ["F", "8j", 0.0701, 0.2704, 0.3551]], "relaxed_in": "r²SCAN", "starting_structure": "a calculated one from the Alexandria database"}, "ground_state": {"method": "r²SCAN", "program": "our DFT code", "energy_above_hull_meV_per_atom": 30, "magnetic_order": "none"}, "run_times": {"this_property": ["Our DFT code, r²SCAN single point with Bader charges (10 atoms, 160 k-points): 27 s on 4 vCPUs (Intel Xeon)."]}}